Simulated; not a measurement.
{"formula": "NiRhBi2", "space_group": "P-3m1", "property": "electric field gradients and quadrupole couplings", "method": {"name": "r²SCAN", "program": "our DFT code", "known_error": "In our tests on 74 crystals, 83 quadrupole couplings of various elements lay typically 10% from the measured ones, and within 25% four times in five, though small ones can be far off."}, "notes": ["The gradients are for atoms at rest. Vzz is the tensor's principal value of largest size. A coupling is the size of eQVzz/h, for the isotope's tabulated quadrupole moment Q (Stone, IAEA, INDC(NDS)-0833, 2021, and for Bi arXiv:2503.19488). The gradients are calculated with harder PAW data than usual, which can change the gradients at elements other than Bi by about a tenth.", "Spin–orbit coupling is left out, which can move the gradients at and beside Bi. In our tests it moved some heavy elements' by next to nothing, and Bi's in Bi₂Se₃ by over half.", "The gradient at Ni is less sure than the known error says. In our repeats of gradients over 0.3 × 10²¹ V/m² that passed our other checks, our DFT code's and VASP's sizes differed by over a quarter at 17 of 48 sites of Ni and 12 of 44 of Ir, against 4% of all others."], "caution": "Some of these results are doubtful; see the notes after them.", "values": {"sites": {"Ni": {"Vzz_1e21_V_per_m2": -2.2, "asymmetry": 0.0, "isotope": "61Ni", "quadrupole_coupling_size_MHz": 8.63, "highest_NQR_line_MHz": 4.32}, "Rh": {"Vzz_1e21_V_per_m2": -2.81, "asymmetry": 0.0}, "Bi": {"Vzz_1e21_V_per_m2": 16.7, "asymmetry": 0.0, "Vzz_axis": "along c", "isotope": "209Bi", "quadrupole_coupling_size_MHz": 171, "highest_NQR_line_MHz": 28.4}}}, "structure": {"cell": {"a": 4.147, "c": 5.416}, "sites": [["Ni", "1a", 0, 0, 0], ["Rh", "1b", 0, 0, 0.5], ["Bi", "2d", "1/3", "2/3", 0.2427]], "relaxed_in": "r²SCAN", "starting_structure": "a calculated one, made by putting other elements into a structure from the Materials Project or the Crystallography Open Database and relaxing it with the learned potential PET-OMat"}, "ground_state": {"method": "r²SCAN", "program": "our DFT code", "energy_above_hull_meV_per_atom": 83, "magnetic_order": "none"}, "notes_on_the_results": {"notes": ["By Löwdin's projections, Bi's p orbital along the axis of Vzz holds 1.04 electrons, and the two across it 1.10 each on average. These counts move charge from anions to cations, so they compare only between sites with like neighbours, and to about 0.03 electron. In our tests an imbalance of under 0.2 electron followed the gradient poorly.", "At Ni and Rh, a coarser mesh of k-points may change the gradient by up to a quarter, or by 0.04 × 10²¹ V/m² where it is small."]}, "run_times": {"this_property": ["Our DFT code, r²SCAN single point with electric field gradients, 2 runs (4 atoms, 800 eV cutoff): 27 s (6,000 k-points) and 55 s (13,122 k-points) on 16 vCPUs (AMD EPYC).", "Our DFT code, r²SCAN single point (4 atoms, 3,072 k-points): 21 s on 4 vCPUs (AMD EPYC).", "Together these used 23 vCPU-minutes."]}}